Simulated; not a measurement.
{"formula": "Rb2KAs2Cl9", "space_group": "P321", "property": "spin–orbit splittings at the band edges", "method": {"name": "r²SCAN with spin–orbit coupling", "program": "dft", "known_error": "In our tests on 11 semiconductors with no atom heavier than tellurium, r²SCAN's split-off energies were typically 5% under the measured ones (in Carrier and Wei, arXiv:cond-mat/0403409), while its gaps are usually too narrow, and its spin splittings have had only one test against measurement (Sakano et al., arXiv:1205.3005)."}, "notes": ["The bands, and so the gap, were made self-consistent with spin–orbit coupling, with no atom moved.", "The remaining notes are on the crystal's structure and ground state.", "The gap of a halide in r²SCAN+rVV10 is typically 25 to 35% too narrow, by our tests."], "structure": {"cell": {"a": 7.115, "c": 8.755}, "sites": [["Rb", "2d", "1/3", "2/3", 0.323], ["K", "1a", 0, 0, 0], ["As", "2d", "1/3", "2/3", 0.8094], ["Cl", "3e", 0.4675, 0, 0], ["Cl", "6g", 0.1619, 0.8147, 0.6657]], "relaxed_in": "r²SCAN+rVV10", "starting_structure": "a calculated one, made by putting other elements into a structure from the Materials Project or the Crystallography Open Database and relaxing it with the learned potential PET-OMat"}, "values": {"r²SCAN_gap_without_the_coupling_eV": 2.59, "r²SCAN_gap_with_the_coupling_eV": 2.56, "valence_top_at": "Γ", "conduction_bottom_at": "Γ", "valence_spin_splitting_meV": 0, "valence_spin_splitting_coefficient_α_eV_Å": "under 0.05", "conduction_spin_splitting_meV": 0, "conduction_spin_splitting_coefficient_α_eV_Å": "under 0.05"}, "ground_state": {"method": "r²SCAN+rVV10", "program": "dft", "energy_above_hull_meV_per_atom": 1, "magnetic_order": "none"}, "notes_on_the_results": {"notes": ["Without the coupling, neither edge is a threefold level that lies clear of the other bands, so no split-off energy is given.", "Spins at the valence edge: the band's two branches lie within 1 meV of each other. Near Γ they have no splitting that is linear in k, or one with a coefficient under 0.05 eV Å. The fit gives about 0.015, which is too small to be resolved here.", "Spins at the conduction edge: the band's two branches lie within 1 meV of each other. Near Γ they have no splitting that is linear in k, or one with a coefficient under 0.05 eV Å. The fit gives about 0.043, which is too small to be resolved here."]}, "run_times": {"this_property": ["r²SCAN single point, 2 runs (14 atoms): 11 s (36 k-points) and 20 s (135 k-points) on 4 vCPUs.", "r²SCAN single point with band energies, 3 runs (14 atoms, 36 k-points): from 14 s (bands at 11 k-points) to 18 s (bands at 14 k-points) on 4 vCPUs, summing to 48 s.", "r²SCAN+SOC single point with band energies (14 atoms, 36 k-points, with a search for the band edges over many further k-points): 37 s on 16 vCPUs (AMD EPYC).", "Together these used 15 vCPU-minutes."]}}